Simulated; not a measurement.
{"formula": "Tl2PdCl6", "space_group": "Fm-3m", "property": "phonon spectrum", "method": {"name": "harmonic phonons by finite displacements in r²SCAN+rVV10", "program": "The DFT code for the forces and phonopy 4.13 for the interpolation, with our own scripts for the force constants and sums", "known_error": "In our tests of r²SCAN on insulators without moments, the highest optical frequency at Γ, without any longitudinal shift, was typically 1.3% from the measured one (91 crystals) and the entropy at 298 K 1.2% (62), with nine in ten within about 6 and 4%, but one soft polar mode was 30% too low."}, "notes": ["The force constants are from frozen waves at 6 distinct wavevectors, on a superlattice that is at least 19 Å across.", "The LO–TO splitting is from Born charges and ε∞ found by perturbation theory with r²SCAN.", "The optical frequencies at Γ are without the shift of the longitudinal modes.", "The sums over the modes are given whether or not the crystal survives to each temperature, and leave out anharmonicity and thermal expansion.", "An instability between the calculated wavevectors could be missed, as could a weak one to a uniform strain.", "The Debye temperature is that of a Debye spectrum with the same mean frequency, and can lie far from the usual one, which rests on the sound waves.", "The dispersion's lines are in the reciprocal axes of the conventional cell, and run from Γ up to the wave that doubles the primitive cell. A point with * is interpolated, which is least sure for the lowest branches, and can make a real mode imaginary. At ζ = 0 the longitudinal modes have their shift for that direction.", "The vibrations are calculated without spin–orbit coupling, which can shift them with such heavy atoms."], "caution": "The crystal's structure or ground state is in some doubt; see the notes after the results.", "structure": {"cell": {"a": 9.669}, "sites": [["Tl", "8c", 0.25, 0.25, 0.25], ["Pd", "4a", 0, 0, 0], ["Cl", "24e", 0.2403, 0, 0]], "relaxed_in": "r²SCAN+rVV10", "starting_structure": "a calculated one, made by putting other elements into a structure from the Materials Project or the Crystallography Open Database and relaxing it with the learned potential PET-OMat"}, "values": {"has_imaginary_modes": false, "highest_frequency_cm-1": 353, "optical_frequencies_at_gamma_cm-1": [35, 35, 35, 47, 47, 47, 48, 48, 48, 142, 142, 142, 159, 159, 159, 184, 184, 184, 289, 289, 324, 342, 342, 342], "highest_longitudinal_frequency_at_gamma_cm-1": 351, "frequencies_at_zone_boundary_cm-1": {"L": [28, 28, 34, 34, 41, 50, 52, 52, 69, 69, 69, 85, 134, 146, 146, 156, 156, 168, 180, 180, 197, 292, 292, 318, 331, 331, 353], "X": [31, 31, 33, 39, 39, 50, 58, 62, 62, 84, 84, 84, 141, 141, 142, 153, 153, 175, 185, 185, 189, 289, 297, 317, 335, 337, 337]}, "dispersion_cm-1": {"(ζ, 0, 0)": {"ζ = 0": [0, 0, 0, 35, 35, 35, 47, 47, 48, 48, 48, 76, 142, 142, 142, 159, 159, 159, 184, 184, 184, 289, 289, 324, 342, 342, 351], "ζ = 1/2": [24, 24, 34, 37, 37, 40, 49, 54, 54, 67, 67, 80, 142, 142, 143, 157, 157, 167, 185, 185, 187, 289, 293, 320, 340, 340, 344], "ζ = 1": [31, 31, 33, 39, 39, 50, 58, 62, 62, 84, 84, 84, 141, 141, 142, 153, 153, 175, 185, 185, 189, 289, 297, 317, 335, 337, 337]}, "(ζ, ζ, 0)": {"ζ = 0": [0, 0, 0, 35, 35, 35, 47, 47, 48, 48, 48, 76, 142, 142, 142, 159, 159, 159, 184, 184, 184, 289, 289, 324, 342, 342, 351], "ζ = 1/2": [28, 29, 33, 36, 42, 47, 52, 62, 67, 69, 69, 78, 138, 142, 146, 157, 161, 164, 180, 186, 192, 292, 292, 318, 331, 338, 348], "ζ = 1": [31, 31, 33, 39, 39, 50, 58, 62, 62, 84, 84, 84, 141, 141, 142, 153, 153, 175, 185, 185, 189, 289, 297, 317, 335, 337, 337]}, "(ζ, ζ, ζ)": {"ζ = 0": [0, 0, 0, 35, 35, 35, 47, 47, 48, 48, 48, 76, 142, 142, 142, 159, 159, 159, 184, 184, 184, 289, 289, 324, 342, 342, 351], "ζ = 1/4*": [20, 20, 35, 35, 36, 38, 50, 50, 58, 59, 59, 79, 138, 144, 144, 158, 158, 164, 182, 182, 191, 290, 290, 321, 337, 337, 352], "ζ = 1/2": [28, 28, 34, 34, 41, 50, 52, 52, 69, 69, 69, 85, 134, 146, 146, 156, 156, 168, 180, 180, 197, 292, 292, 318, 331, 331, 353]}}, "density_of_states": {"bin_width_cm-1": 20, "percent_of_modes": [1, 16, 13, 12, 3, 0, 3, 15, 5, 11, 0, 0, 0, 0, 7, 3, 8, 4]}, "mean_frequency_cm-1": 148, "mean_frequency_by_element_cm-1": {"Tl": 38, "Pd": 209, "Cl": 174}, "debye_temperature_of_the_mean_frequency_K": 284, "widest_gap_cm-1": 92, "branch_groups": [{"branches": 12, "range_cm-1": [0, 85], "kinetic_energy_percent": {"Tl": 50, "Cl": 41}}, {"branches": 3, "range_cm-1": [134, 146], "kinetic_energy_percent": {"Cl": 100}}, {"branches": 6, "range_cm-1": [153, 197], "kinetic_energy_percent": {"Cl": 91}}, {"branches": 2, "range_cm-1": [289, 297], "kinetic_energy_percent": {"Cl": 100}}, {"branches": 1, "range_cm-1": [317, 324], "kinetic_energy_percent": {"Cl": 100}}, {"branches": 3, "range_cm-1": [330, 353], "kinetic_energy_percent": {"Cl": 55, "Pd": 45}}], "zero_point_energy_meV_per_atom": 27.5, "vibrational_free_energy_meV_per_atom": {"50 K": 26, "100 K": 18, "200 K": -9, "298 K": -47, "600 K": -207, "1000 K": -478}, "vibrational_entropy_J_per_K_mol_atoms": {"50 K": 9.1, "100 K": 18.9, "200 K": 32.6, "298 K": 41.7, "600 K": 58.6, "1000 K": 71.2}, "isochoric_heat_capacity_J_per_K_mol_atoms": {"50 K": 11.0, "100 K": 17.1, "200 K": 22.0, "298 K": 23.5, "600 K": 24.6, "1000 K": 24.8}, "isochoric_specific_heat_at_298_K_J_per_g_K": 0.29, "mean_on_site_force_constant_N_per_m": {"Tl": 19, "Pd": 373, "Cl": 82}, "rms_displacement_along_one_axis_at_298_K_Å": {"Tl": 0.174, "Pd": 0.108, "Cl": 0.151}, "rms_displacement_along_one_axis_at_0_K_Å": {"Tl": 0.048, "Pd": 0.038, "Cl": 0.063}}, "ground_state": {"method": "r²SCAN+rVV10", "program": "dft", "energy_above_hull_meV_per_atom": 0, "magnetic_order": "none"}, "notes_on_the_results": {"notes": ["The zone's boundary is listed only where a wave doubles the cell. The softest mode there has 76% of its kinetic energy on Tl and 16% on Cl, and moves the atoms mostly across the wavevector. Tl moves furthest.", "The remaining notes are on the crystal's structure and ground state.", "In our tests on compounds of Rh, Ir, Pd, Pt or Au with oxygen or a halogen, so narrow a gap in r²SCAN+rVV10 was typically 45 to 65% narrower than HSE06's, which may itself be too wide."]}, "run_times": {"this_property": ["r²SCAN+rVV10 single point (9 atoms, 128 k-points): 10 s on 4 vCPUs (Intel Xeon).", "r²SCAN+rVV10 single point, 22 runs: from 11 s (9 atoms, 128 k-points) to 1.7 min (36 atoms, 32 k-points) on 16 vCPUs, summing to 13 min.", "r²SCAN DFPT permittivity and Born charges with their ground state (9 atoms, 5×5×5 k-mesh, further k-points of its own for the field's response): 11 s on 16 vCPUs (Intel Xeon).", "phonopy, phonon spectrum and thermal properties from given force constants (9 atoms): 3 s on 4 vCPUs (Intel Xeon).", "phonopy, phonon density of states from given force constants (9 atoms): 2 s on 4 vCPUs (Intel Xeon).", "phonopy, phonon dispersion from given force constants (9 atoms): 2 s on 4 vCPUs (Intel Xeon).", "Together these used 3.5 vCPU-hours."]}}